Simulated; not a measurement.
{"formula": "V4InAl", "space_group": "P4/mmm", "property": "optical response and colour of a metal", "method": {"name": "r²SCAN", "program": "dft", "known_error": "In our tests on 21 metals, its reflectance near 633 nm missed the measured one by 4 percentage points in the median, but by 19 to 28 in copper, TiN and AuAl₂, and in an earlier test by 38 in VN."}, "notes": ["The spectrum is that of independent particles, without local fields or spin–orbit coupling. The free electrons' damping isn't calculated, but taken as 0.1 eV. The transitions between bands are smeared by 0.1 eV, and their lifetimes, which would smooth peaks and dips, are left out.", "A reflectance is a flat surface's at normal incidence, and the colour is that of its mirror reflection in daylight. They and ε are means over polarisations. The film is free-standing and has that mean ε, and the sunlight is AM1.5G. The sphere is far smaller than the wavelength, and a value for a range is a mean over photon energy. The dip is the lowest clear local minimum from 390 to 750 nm, and its place is only rough.", "These are the figures of the magnetic order that is given, and can change much with that order. The plasma energy and colour can be far off if the moments are false.", "The lowest plasmon is taken as the first energy at which ε₁ rises through zero with an ε₂ under 2, or under 5 if that zero is sharp. The strongest peak of energy loss can lie far higher. Over 8 eV ε₁ often grazes zero, so the plasmon can be many eV wide, and another zero could have counted. Its energy hasn't been tested against measurement.", "The remaining notes are on the crystal's structure and ground state.", "r²SCAN can give a metal moments that are too large, or that the real one lacks, and can choose the wrong order."], "structure": {"cell": {"a": 3.183, "c": 9.036}, "sites": [["V", "2g", 0, 0, 0.3304], ["V", "2h", 0.5, 0.5, 0.1986], ["In", "1a", 0, 0, 0], ["Al", "1d", 0.5, 0.5, 0.5]], "relaxed_in": "r²SCAN", "starting_structure": "a calculated one from the Open Quantum Materials Database"}, "values": {"unscreened_plasma_energy_of_free_electrons_eV": 2.89, "least_unscreened_plasma_energy_over_polarisations_eV": 0.89, "polarisation_of_plasmon_and_onset": "across c", "lowest_plasmon_eV": 17.54, "interband_onset_eV": null, "reflectance_percent": {"450 nm": 54, "550 nm": 54, "633 nm": 52, "650 nm": 51}, "permittivity_at_633_nm": {"ε1": 13, "ε2": 24}, "dip_in_reflectance": {"wavelength_nm": 690, "reflectance_percent": 50}, "interband_ε2": {"0.5 eV": 16, "0.75 eV": 21, "1 eV": 14, "1.25 eV": 24, "1.5 eV": 31, "2 eV": 25, "3 eV": 22, "5 eV": 8.4}, "colour_CIELAB": {"L*": 78, "a*": -1, "b*": -1, "C*": 1}, "sunlight_absorbed_by_an_opaque_piece_percent": 46, "daylight_through_a_10_nm_film_percent": 17, "width_of_hyperbolic_range_eV": 0.06, "absorption_of_a_small_sphere_in_water_um2_per_um3": {"400 to 700 nm": 9.3, "700 to 1350 nm": 3.4}, "mean_interband_ε2_from_800_to_2500_nm": 21}, "ground_state": {"method": "r²SCAN", "program": "dft", "energy_above_hull_meV_per_atom": 86, "magnetic_order": "antiferromagnetic"}, "notes_on_the_results": {"notes": ["The free electrons' plasma energy is 2.89 eV (3.5 across c and 0.9 along c). The plasmon is given for light polarised across c, where the crystal conducts best. That polarisation's ε₁ first rises through zero at 0.62 eV, but with an ε₂ of 30 that is too damped to count as a plasmon. The lowest zero that is sharp, or has little loss, is the plasmon at 17.54 eV.", "Up to 8 eV, the mean ε₂ of the transitions between bands has local peaks of 32 at 1.4 eV, 26 at 2.2 eV and 8.9 at 6.6 eV. For light polarised across c, the ε₂ of the transitions between bands is already over 1 at 0.3 eV, the lowest energy that is looked at, so no onset is given. A clear window, in which it stays under 1 just above the plasmon, is looked for only where the plasmon lies under 5 eV.", "The absorption of a small sphere of it in water has no strong, clear peak between 0.5 and 5 eV, but rises to 61 μm² per μm³ by 5 eV. The sphere's plasmon needs ε₁ near −3.5 and a small ε₂.", "From 0.34 eV to 0.40 eV the crystal is hyperbolic: ε₁ is negative for one polarisation and positive for another, and in both larger in size than ε₂. The loss matters least at 0.35 eV, where ε is −65 + 55i across c and 15 + 12i along c. Its lower end is set by the positive ε₁, and just beyond it ε is 13 + 14i along c. Its upper end is set by the negative ε₁, and just beyond it ε is −39 + 39i across c."]}, "run_times": {"this_property": ["r²SCAN single point with independent-particle optics (6 atoms, 968 k-points, 484-point k-mesh for the optics, 84 bands, k·p interpolation between the k-points, spin-polarised): 58 s on 4 vCPUs (AMD EPYC)."]}}